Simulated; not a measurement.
{"formula": "ZrN", "space_group": "Fm-3m", "property": "relaxed structure and ground state", "method": {"name": "r²SCAN+D4", "program": "dft", "in_general": "The crystal is relaxed with density functional theory in a plane-wave PAW code, using r²SCAN+D4, with spin. That is r²SCAN, a meta-GGA functional, with the D4 correction for dispersion forces. DFT starts from a learned potential's guess (PET-MAD or PET-OMat) where that lies near the starting structure, and from the starting structure too where the guess goes far. A few collinear magnetic orders are tried wherever a moment survives, and the relaxation keeps the starting symmetry unless such an order lowers it. All this is at 0 K, for perfectly ordered crystals, without zero-point energy, spin–orbit coupling or a Hubbard U. D4 adds an attraction between pairs of atoms, whose strength goes by their elements, their numbers of neighbours and their estimated charges, and a term for triples. For many elements the pairs' strength can change abruptly with the number of neighbours, which put steps of up to 40 meV per atom in the energies of their measured crystals as we scaled the cells. Such steps turned up with Be, Na, Mg, K, Ca, Cr, Mn, Fe, Co, Ni, Rb, Sr, Tc, Ru, Pd, In, Sn, Cs, Ba, Eu, Re, Os, Tl and Pb, though seldom with some of them. Smaller ones, of up to about 7 meV per atom, also turned up with some of the other elements, most often Mo and W."}, "structure": {"cell": {"a": 4.576}, "sites": [["Zr", "4a", 0, 0, 0], ["N", "4b", 0.5, 0.5, 0.5]], "relaxed_in": "r²SCAN+D4", "starting_structure": "a measured one from the Crystallography Open Database", "before_relaxation": {"space_group": "Fm-3m", "cell": {"a": 4.578}, "sites": [["Zr", "4a", 0, 0, 0], ["N", "4b", 0.5, 0.5, 0.5]]}}, "values": {"volume_Å3_per_atom": 11.98, "density_g_per_cm3": 7.29, "formation_energy_eV_per_atom": -2.009, "band_gap_eV": 0.0, "magnetic_order": "none"}, "measured": ["Measured at an unlisted temperature: a = 4.578 Å (Monatshefte für Chemie 106, 1137, 1975; COD 1538058). The relaxed volume is 0.1% smaller."], "notes_on_the_results": {"notes": ["Relaxed ZrN: space group Fm-3m, 2 atoms in the primitive cell, 11.98 Å³ per atom, 7.29 g/cm³", "Neighbours: Zr has 6 N at 2.29 Å and 12 Zr at 3.24 Å [ZrN₆ octahedron]. N has 6 Zr at 2.29 Å.", "Formation energy: −2.009 eV per atom, from ω-Zr (space group P6/mmm; r²SCAN+D4 puts this form 13 meV per atom lower than hcp Zr) and N₂ molecules.", "Magnetism: no moments. No lower state came from starting with parallel spins.", "Band gap (r²SCAN+D4): none, so it is a metal. The density of states at the Fermi level, averaged over about 0.1 eV, is 0.32 per eV per atom."]}, "run_times": {"this_calculation": ["r²SCAN+D4 single point, 4 runs (2 atoms): from 1 s to 3 s (both of those: 13×13×13 k-mesh, spin-polarised, light settings) on 4 vCPUs, summing to 9 s.", "r²SCAN+D4 relaxation, 2 runs (2 atoms): 4 s (15×15×15 k-mesh, 5 steps) and 5 s (21×21×21 k-mesh, 4 steps) on 4 vCPUs (AMD EPYC).", "r²SCAN+D4 single point with band energies (2 atoms, 12×12×12 k-mesh, bands at 256 k-points): 2 s on 4 vCPUs (AMD EPYC).", "Together these used 80 vCPU-seconds."]}}